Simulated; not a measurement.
{"formula": "CdAl4As4Se", "space_group": "R3m", "property": "lattice thermal conductivity", "of": {"temperature_K": 600}, "method": {"name": "the phonons' Boltzmann equation with three-phonon, four-phonon and isotope scattering, and wave-like tunnelling between branches, on forces from r²SCAN", "program": "The DFT code, phono3py 4.13 and FourPhonon 1.3, with our own scripts for the force constants", "known_error": "In our test of r²SCAN near 300 K on 44 crystals that are bonded in three dimensions, it lay typically 13% above single crystals' measured values and 50% above polycrystals', and one in ten was off by a factor of 2."}, "notes": ["The crystal is taken as perfectly ordered, and any mixing of its elements on one kind of site, as in a solid solution, would usually lower the conductivity, and greatly if their masses differ widely.", "The conductivity is a mean over directions, for the perfect lattice as it is at 0 K, whether or not that survives to this temperature.", "The force constants were fitted to the forces in 142 randomly displaced supercells, with Born charges found by perturbation theory with r²SCAN.", "The strongest bonds set the cubic forces' share, which says little of a loosely held atom.", "The carriers' medians are weighted by the heat that each mode carries, and that of the free path needn't be the product of the other two. These medians follow whichever modes still carry the heat, so more scattering can raise them.", "The carriers' speed along a direction is only its part that way, and the figures that name no direction are of the mean.", "Branches are counted from the lowest at each wavevector.", "The phonons' mesh has 867 wavevectors, and a listed mode's share of the heat is that of all its equivalent wavevectors together. The modes nearest Γ also stand for the longer waves that the mesh misses, so their shares, and those of the lowest frequencies, depend on the mesh. The four-phonon rates are sampled at random, so the lifetime and share of a mode that is scattered mostly that way can be far off.", "Tunnelling between branches is in the conductivity, and is left out of the shares of the heat and of the medians.", "The grains' walls are taken to scatter every phonon. The values by axis within one grain have the bulk crystal's tunnelling.", "An element's sites are numbered in the order in which the structure lists them.", "Wavevectors q are in the reciprocal axes of the conventional cell.", "The remaining notes are on the crystal's structure and ground state.", "The gap in r²SCAN is typically 20 to 30% too narrow, by our tests."], "structure": {"cell": {"a": 4.05, "c": 50.354}, "sites": [["Cd", "3a", 0, 0, 0], ["Al", "3a", 0, 0, 0.1964], ["Al", "3a", 0, 0, 0.4], ["Al", "3a", 0, 0, 0.5944], ["Al", "3a", 0, 0, 0.7982], ["As", "3a", 0, 0, 0.0512], ["As", "3a", 0, 0, 0.2455], ["As", "3a", 0, 0, 0.4491], ["As", "3a", 0, 0, 0.8473], ["Se", "3a", 0, 0, 0.642]], "relaxed_in": "r²SCAN", "starting_structure": "a calculated one, made by putting other elements into a structure from the Materials Project or the Crystallography Open Database and relaxing it with the learned potential PET-OMat"}, "values": {"conductivity_W_per_m_K": 7.0, "conductivity_by_axis_W_per_m_K": {"a": 9.3, "b": 9.3, "c": 2.5}, "isotopically_pure_conductivity_W_per_m_K": 7.0, "conductivity_in_100_nm_grains_W_per_m_K": 4.8, "conductivity_by_axis_within_one_100_nm_grain_W_per_m_K": {"a": 6.6, "b": 6.6, "c": 1.2}, "frequency_below_which_heat_is_carried_in_100_nm_grains_cm-1": {"50%": 92, "90%": 140}, "percent_of_heat_by_the_lowest_three_branches_in_100_nm_grains": 15, "lattice_thermal_diffusivity_mm2_per_s": 4.2, "isochoric_heat_capacity_MJ_per_m3_K": 1.69, "heat_carriers": {"median_free_path_nm": 34, "median_speed_km_per_s": 2.4, "median_lifetime_ps": 15, "percent_of_heat_capacity_that_carries_half_the_heat": 3.0}, "heat_carriers_along_the_best_direction": {"median_speed_km_per_s": 1.9, "median_lifetime_ps": 14, "percent_of_heat_capacity_that_carries_half_the_heat": 2.2}, "heat_carriers_along_the_worst_direction": {"median_speed_km_per_s": 1.8, "median_lifetime_ps": 31, "percent_of_heat_capacity_that_carries_half_the_heat": 0.15}, "frequency_below_which_heat_is_carried_cm-1": {"50%": 82, "90%": 128}, "percent_of_heat_by_frequency_cm-1": {"0 to 20": 9, "20 to 40": 11, "40 to 60": 13, "60 to 80": 16, "80 to 100": 23, "100 to 120": 16, "120 to 140": 6, "140 to 160": 3, "over 160": 4}, "percent_of_heat_by_branch": {"1": 8, "2": 11, "3": 6, "4": 12, "5": 13, "6": 9, "7 to 30": 42}, "modes_that_carry_the_most_heat": [{"branch": 2, "at": "q = (1/17, 0, 0)", "equivalent_wavevectors": 6, "frequency_cm-1": 17, "speed_km_per_s": 2.8, "lifetime_ps": 160, "percent_of_heat": 3.6}, {"branch": 3, "at": "q = (1/17, 0, 0)", "equivalent_wavevectors": 6, "frequency_cm-1": 29, "speed_km_per_s": 4.1, "lifetime_ps": 48, "percent_of_heat": 2.3}, {"branch": 1, "at": "q = (1/17, 0, 0)", "equivalent_wavevectors": 6, "frequency_cm-1": 15, "speed_km_per_s": 2.9, "lifetime_ps": 96, "percent_of_heat": 2.2}, {"branch": 5, "at": "q = (0, 1/17, 1)", "equivalent_wavevectors": 6, "frequency_cm-1": 47, "speed_km_per_s": 4.5, "lifetime_ps": 30, "percent_of_heat": 1.8}, {"branch": 5, "at": "q = (0, 0, 1)", "equivalent_wavevectors": 2, "frequency_cm-1": 39, "speed_km_per_s": 5.7, "lifetime_ps": 32, "percent_of_heat": 1.4}, {"branch": 5, "at": "q = (1/17, 0, 1)", "equivalent_wavevectors": 6, "frequency_cm-1": 46, "speed_km_per_s": 4.0, "lifetime_ps": 28, "percent_of_heat": 1.3}, {"branch": 6, "at": "q = (2/17, 0, 0)", "equivalent_wavevectors": 6, "frequency_cm-1": 69, "speed_km_per_s": 4.7, "lifetime_ps": 26, "percent_of_heat": 1.2}, {"branch": 2, "at": "q = (2/17, 0, 0)", "equivalent_wavevectors": 6, "frequency_cm-1": 30, "speed_km_per_s": 2.8, "lifetime_ps": 65, "percent_of_heat": 1.1}], "heat_capacity_weighted_anharmonic_linewidth_percent_of_frequency": 1.5, "cubic_forces_at_classical_thermal_displacements_percent_of_harmonic": 24, "four_phonon_percent_of_heat_carrying_phonons_scattering": 25, "tunnelling_percent_of_conductivity": 2}, "ground_state": {"method": "r²SCAN", "program": "dft", "energy_above_hull_meV_per_atom": 11, "magnetic_order": "none"}, "notes_on_the_results": {"notes": ["The conductivity would be 37% higher without four-phonon scattering, and 1% lower in the relaxation-time approximation.", "Our own correction for the longest sound waves, which phono3py's mesh samples poorly, gives 7% of the conductivity.", "Tunnelling isn't calculated again for the mean values without four-phonon scattering, with one isotope of each element and in grains, but is held at 0.15 W/(m K).", "By the fitted force constants, the lowest optical mode at Γ is 37 cm⁻¹, moving the atoms mostly perpendicular to c, with 43% of its kinetic energy on Cd, 27% on As (12% on As3) and 21% on Se; and the lowest mode of the waves that double the cell, at q = (0, 0, 3/2), is 23 cm⁻¹, moving the atoms mostly perpendicular to c, with 39% of its kinetic energy on As (18% on As2 and 14% on As4), 28% on Cd, 19% on Se and 15% on Al. Under 40 cm⁻¹ the fit can be off by tens of cm⁻¹, and can hide a weak instability.", "A separate calculation of its harmonic spectrum, by frozen waves, found no imaginary mode at its own wavevectors."]}, "run_times": {"this_property": ["Drawing of randomly displaced supercells: 1 s on 4 vCPUs (Intel Xeon).", "r²SCAN single point, 114 runs: from 20 s (30 atoms, 8 k-points) to 39 s (50 atoms, 4 k-points) on 4 vCPUs (AMD EPYC), summing to 55 min.", "r²SCAN single point, 32 runs: from 9 s (40 atoms, 8 k-points) to 56 s (50 atoms, 24 k-points) on 16 vCPUs (AMD EPYC), summing to 8.2 min.", "r²SCAN DFPT permittivity and Born charges with their ground state (10 atoms, 100 k-points, 675-point k-mesh for the density and further k-points of its own for the field's response): 51 s on 16 vCPUs (AMD EPYC).", "phono3py and FourPhonon, phonon Boltzmann transport with three-phonon scattering and randomly sampled four-phonon processes, after a fit of force constants to given forces (10 atoms, 867 three-phonon q-points): 3.1 min on 16 vCPUs (AMD EPYC).", "Together these used 6.9 vCPU-hours."]}}